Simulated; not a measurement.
{"formula": "Y2V2Co15", "space_group": "R-3m", "property": "Bader charges", "method": {"name": "r²SCAN, with Bader's analysis of the density", "program": "our DFT code", "known_error": "In our tests on over 100 crystals, our DFT code's and VASP's mean charges of an element differed by 0.01 e in the median, and by about 0.3 e at most, in perchlorates, where our DFT code's match a calculation with all the electrons."}, "notes": ["Sites are numbered by element in the order of the structure's list, and are given only where an element's atoms differ by 0.05 e or more.", "A Bader charge is not an oxidation state: in a salt it's usually smaller, and in an alloy it also counts how the atoms share the space.", "Our own script averages the atoms' charges, and gives any maximum of the density on a bond between two like atoms of a non-metal or metalloid to those atoms.", "Electrons between the atoms, as in an electride, count as an atom's unless the density has a maximum there.", "The remaining notes are on the crystal's structure and ground state.", "r²SCAN puts the magnetic metals Cr, Fe and Co too low in energy beside many of their compounds, so one that has been made can seem unstable, most of all where that element is among its competing phases.", "r²SCAN can give a metal moments that are too large, or that the real one lacks, and can choose the wrong order."], "structure": {"cell": {"a": 8.315, "c": 12.138}, "sites": [["Y", "6c", 0, 0, 0.347], ["V", "6c", 0, 0, 0.0928], ["Co", "9d", 0.5, 0, 0.5], ["Co", "18f", 0.2918, 0, 0], ["Co", "18h", 0.1671, 0.8329, 0.1794]], "relaxed_in": "r²SCAN", "starting_structure": "a calculated one from the Alexandria database"}, "values": {"mean_charges_e": {"Y": 1.67, "V": 0.86, "Co": -0.34}, "charges_of_unlike_sites_e": {"Co1": -0.41, "Co2": -0.28, "Co3": -0.36}, "mean_basin_volumes_Å3": {"Y": 14.1, "V": 10.3, "Co": 12.9}}, "ground_state": {"method": "r²SCAN", "program": "our DFT code", "energy_above_hull_meV_per_atom": 21, "magnetic_order": "ferrimagnetic"}, "run_times": {"this_property": ["Our DFT code, r²SCAN single point with Bader charges (19 atoms, 400 k-points, spin-polarised): 44 s on 16 vCPUs (AMD EPYC)."]}}